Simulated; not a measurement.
{"formula": "MgNiPuO6", "space_group": "C2/c", "property": "altermagnetism and spin splitting", "method": {"name": "r²SCAN+U (U = 2.4 eV on Ni and 1 eV on Pu)", "program": "dft", "known_error": "Its classing of a given order agreed with a second analysis for all 137 antiferromagnets in our tests, so it is as sure as the calculated order and structure."}, "notes": ["These values belong to the calculated collinear order, which may well not be the real one, and another order would have others.", "The values leave out spin–orbit coupling.", "The remaining notes are on the crystal's structure and ground state.", "The moments on plutonium are the spins alone, without the orbital moment, which opposes the spin and is usually as large or larger. The real moments on plutonium, and their order, may be quite different, or they may vanish.", "In our tests on oxides, the gap in r²SCAN with a U missed measured ones by 0.5 eV on average, and was about as often too wide as too narrow.", "r²SCAN+U can choose the wrong magnetic order, or give one to a crystal that really has none."], "caution": "The crystal's structure or ground state is in some doubt; see the notes after the results.", "values": {"is_altermagnet": false, "largest_spin_moment_within_a_sphere_μB": 1.25}, "structure": {"cell": {"a": 5.201, "b": 8.554, "c": 9.146, "beta": 91.81}, "sites": [["Mg", "4a", 0, 0, 0], ["Ni", "4e", 0, 0.3259, 0.25], ["Pu", "4e", 0, 0.6653, 0.25], ["O", "8f", 0.1476, 0.4898, 0.3682], ["O", "8f", 0.1619, 0.1711, 0.3639], ["O", "8f", 0.1622, 0.1739, 0.8711]], "relaxed_in": "r²SCAN+U (U = 2.4 eV on Ni and 1 eV on Pu)", "starting_structure": "a calculated one from the Alexandria database"}, "ground_state": {"method": "r²SCAN+U", "program": "dft", "energy_above_hull_meV_per_atom": 181, "magnetic_order": "antiferromagnetic"}, "notes_on_the_results": {"notes": ["In the calculated order, spins are parallel out to 2.90 Å, and opposed in all of the Ni–Pu pairs at 2.94 Å. The real crystal's pattern can be another.", "It isn't an altermagnet, since a translation takes one spin's atoms to the other's, which makes the two spins' bands the same at every k-point. None of the orders that were searched is one.", "The remaining notes are on the crystal's structure and ground state.", "The crystal's relaxation began in space group P-31c with 18 atoms in the primitive cell, and didn't keep that symmetry.", "Against the structure on which the magnetic orders were first compared, the lowest one's relaxation strains the crystal by up to 3.4% and shifts atoms by up to 0.08 Å."]}}